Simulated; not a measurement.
{"formula": "K3Sc2TiTe6", "space_group": "C2/m", "property": "refractive index and optical absorption", "method": {"name": "r²SCAN+rVV10 by independent particles, moved to HSE06's gap, without excitons, local fields, phonons or spin–orbit coupling", "program": "dft", "known_error": "We have no test on magnets, and in our tests on 54 other crystals with direct gaps over 1.2 eV, it missed the refractive index measured below the gap by 3% on average."}, "notes": ["Spin–orbit coupling, which is left out, narrows the band gap by an estimated 0.09 eV, and may move the onsets by as much.", "HSE06 can hold up moments and open a false gap in a compound that is really a metal, as many with one d electron or a mixed valence are.", "The onsets share the error of HSE06's gap. In our tests on 44 magnetic insulators of 3d metals, HSE06 missed the measured gap, mostly an edge of absorption, by 0.7 eV on average, and was usually too wide.", "The remaining notes are on the crystal's structure and ground state.", "Without a U, the gap in r²SCAN+rVV10 of a compound with moments on an open d shell can be several times too narrow.", "r²SCAN+rVV10 can choose the wrong magnetic order, or give one to a crystal that really has none."], "caution": "Some of these results are doubtful; see the notes after them.", "structure": {"cell": {"a": 7.338, "b": 12.73, "c": 8.424, "beta": 106.86}, "sites": [["K", "2a", 0, 0, 0], ["K", "4g", 0, 0.3313, 0], ["Sc", "4h", 0, 0.167, 0.5], ["Ti", "2d", 0, 0.5, 0.5], ["Te", "4i", 0.2396, 0, 0.6982], ["Te", "8j", 0.2299, 0.3366, 0.6984]], "relaxed_in": "r²SCAN+rVV10", "starting_structure": "a calculated one from the Alexandria database"}, "values": {"refractive_index_at_long_wavelengths": 2.65, "electronic_permittivity": 7.01, "refractive_index_at_589_nm": 3.14, "refractive_index_at_589_nm_by_polarisation": {"perpendicular to the ab plane": 2.68, "at 27° from b": 3.28, "at 27° from a": 3.41}, "birefringence_at_long_wavelengths": 0.317, "birefringence_at_589_nm": 0.723, "abbe_number": null, "onset_of_direct_absorption_at_1_per_μm_eV": 1.66, "onset_above_band_gap_eV": 0.28, "onset_of_direct_absorption_at_10_per_μm_eV": 2.44, "direct_absorption_at_589_nm_per_μm": 5.1, "efficiency_of_an_ideal_solar_cell_0.5_μm_thick_by_direct_absorption_percent": 22.1}, "ground_state": {"method": "r²SCAN+rVV10", "program": "dft", "energy_above_hull_meV_per_atom": 9, "magnetic_order": "antiferromagnetic", "kind_of_order_is_decided_in_this_method": false}, "notes_on_the_results": {"notes": ["Every transition is moved up by 0.94 eV, which makes the least direct gap 1.59 eV, as in HSE06. The band gap in HSE06 is 1.37 eV, and without phonons nothing is absorbed between the two.", "The transition across r²SCAN+rVV10's least direct gap is forbidden or nearly so: its Kane energy 2|p|²/m is under 0.01 eV. The first transition at that point whose mean Kane energy is 1 eV or more lies 1.56 eV higher.", "The polarisations' onsets lie close together: their spread, from where one reaches 1 per μm to where all do, is 0.04 eV.", "Up to 9 eV, the mean ε₂, smoothed by 0.1 eV, has peaks of 6.4 at 3.3 eV, 9.3 at 4.6 eV and 7.3 at 7.5 eV.", "Light of 589 nm lies above the direct gap, so the index there is the real part of a complex one, which we haven't tested and which can change fast with the wavelength. The mean index rises by 0.2185 from 656 to 486 nm, for an Abbe number of 9.8, which doesn't count, since the crystal absorbs at or near those wavelengths.", "Sunlight (AM1.5G) offers 33.9 mA/cm² above the band gap of 1.37 eV, of which a film 500 nm thick on a mirror, with no reflection at its front, absorbs 22.5 by direct transitions. With only the radiative loss of a perfect absorber with that gap, a film's efficiency would be 22.1%. That is as uncertain as the absorption near the edge.", "The shift exceeds the gap that it corrects, so the strength of the absorption near the edge is uncertain. Where that absorption is strong, the index is uncertain too, even at long wavelengths. In a magnet one shift for all transitions is crude, and those within an ion's own shell, which colour many such crystals, are missing. Its magnetic order, with its orbitals, has less symmetry than the given structure, and so adds to any difference between polarisations. Domains, or warmth, would average that part out. If p, d or f levels of Te form a band edge, spin–orbit coupling mixes them, which can brighten a weak or forbidden transition, though not one that parity forbids.", "The remaining notes are on the crystal's structure and ground state.", "In its magnetic order, a distortion shifts atoms by up to 0.02 Å, which is averaged out in the structure that is given."]}, "run_times": {"this_property": ["HSE06 single point with band energies (24 atoms, 12 k-points, bands at 7 k-points, spin-polarised): 3.2 min on 32 vCPUs (Intel Xeon).", "r²SCAN+rVV10 single point with independent-particle optics (24 atoms, 72 k-points, 318 bands, k·p interpolation between the k-points, spin-polarised): 8.9 min on 16 vCPUs (Intel Xeon).", "r²SCAN+rVV10 single point with independent-particle optics (24 atoms, 72 k-points, 1 k-point for the optics, 69 empty bands, spin-polarised): 5.7 min on 16 vCPUs (Intel Xeon).", "Together these used 5.6 vCPU-hours."]}}